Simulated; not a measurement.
{"formula": "V12CoSi3", "space_group": "Pmmm", "property": "relaxed structure and formation energy", "method": {"name": "r²SCAN", "program": "dft", "known_error": "On alloys and other crystals with few anions or none in our tests, it missed measured formation enthalpies by 0.05 eV per atom and volumes by 1.5% on average. Its competing phases and elements may have used any of our builds. Put on one zero, their energies agreed within 0.13 meV per atom in nine of ten, but about one magnetic run in fifty ended in another state."}, "notes": ["A learned potential took the relaxation's first steps, and DFT finished it. No distortion of lower symmetry was looked for, except any that an order of spins or orbitals brings, so the crystal may be unstable against one.", "The hull is built from a list of measured and predicted phases of these elements, in the same method. Most of those were relaxed by a learned potential and then loosely by DFT, which in a few left the potential's cell as it was.", "In our tests the cohesive energies of 22 transition metals missed by 0.4 eV per atom on average, and a compound carries its elements' errors in proportion.", "The states at the Fermi level are averaged over about 0.1 eV.", "A label such as V1 counts that element's sites, in the structure's order.", "The formation energy is relative to bcc V, ferromagnetic fcc Co (lower in r²SCAN than its usual form) and diamond Si.", "Our list of phases has no other structure of this formula, so none was compared.", "r²SCAN puts the magnetic metals Cr, Fe and Co too low in energy beside many of their compounds, so one that has been made can seem unstable, most of all where that element is among its competing phases. In our tests, the formation energies of CoSb, Co₂P, Zr₂Co, HfCo₂, FeGe, FeSi and Cr₃Si lay about 0.1 to 0.2 eV per atom above measured ones, but those of Pt's alloys with Cr or Fe (CrPt₃, FePt, FePt₃ and Fe₃Pt) lay about as far below."], "structure": {"cell": {"a": 4.645, "b": 4.659, "c": 9.347}, "sites": [["V", "2m", 0, 0.2528, 0], ["V", "2n", 0, 0.2436, 0.5], ["V", "2s", 0.5, 0, 0.1168], ["V", "2s", 0.5, 0, 0.3693], ["V", "4x", 0.2505, 0.5, 0.248], ["Co", "1f", 0.5, 0.5, 0], ["Si", "1h", 0.5, 0.5, 0.5], ["Si", "2q", 0, 0, 0.2506]], "relaxed_in": "r²SCAN", "before_relaxation": {"source": "a guess, made by putting other elements into another crystal's structure, and relaxing or resizing it with learned potentials", "space_group": "Pmmm", "cell": {"a": 4.658, "b": 4.661, "c": 9.35}, "sites": [["V", "2m", 0, 0.2531, 0], ["V", "2n", 0, 0.2487, 0.5], ["V", "2s", 0.5, 0, 0.1198], ["V", "2s", 0.5, 0, 0.3711], ["V", "4x", 0.252, 0.5, 0.2475], ["Co", "1f", 0.5, 0.5, 0], ["Si", "1h", 0.5, 0.5, 0.5], ["Si", "2q", 0, 0, 0.2514]]}}, "values": {"formation_energy_eV_per_atom": -0.416, "energy_above_hull_meV_per_atom": 6, "cohesive_energy_eV_per_atom": 5.09, "band_gap_eV": 0.0, "states_at_fermi_level_per_eV_per_atom": 0.92, "unenhanced_sommerfeld_coefficient_mJ_per_K2_per_mol_of_atoms": 2.17, "density_g_per_cm3": 6.2, "volume_Å3_per_atom": 12.64, "magnetic_order": "none", "dimensions_of_bonding": 3, "is_polar": false, "nearest_neighbours_Å": {"V–V": 2.18, "V–Co": 2.57, "V–Si": 2.57}, "neighbours": {"V1 and V3": "10 V (2 at 2.18 to 2.36 and 8 at 2.82 to 2.88 Å), 2 Co at 2.57 to 2.59 Å and 2 Si at 2.62 to 2.64 Å", "V2 and V4": "10 V (2 at 2.27 to 2.44 and 8 at 2.84 to 2.89 Å) and 4 Si at 2.57 to 2.63 Å", "V5": "10 V (2 at 2.32 to 2.33 and 8 at 2.84 to 2.89 Å), 1 Co at 2.59 Å and 3 Si (2 at 2.60 and 1 at 2.63 Å)", "Co": "12 V (4 at 2.57 and 8 at 2.59 Å) [icosahedron]", "Si1 and Si2": "12 V at 2.57 to 2.64 Å [icosahedron]"}, "lowest_mixture_of_other_formulas": [{"formula": "V3Si", "space_group": "Pm-3n", "share_of_atoms": 0.75, "formation_energy_eV_per_atom": -0.509, "structure_is_from": "the Materials Project"}, {"formula": "V3Co", "space_group": "Pm-3n", "share_of_atoms": 0.25, "formation_energy_eV_per_atom": -0.16, "structure_is_from": "the Materials Project"}], "energy_above_that_mixture_meV_per_atom": 6}, "notes_on_the_results": {"notes": ["The relaxed crystal is itself among the listed phases, one built by analogy with a form of V₁₂FeSi₃.", "No lower state came from starting with parallel or opposed spins."]}, "run_times": {"relaxation_and_ground_state": ["The learned potential PET-OMat, first guess at the structure, which DFT may not use (16 atoms): 13 s on 4 vCPUs (AMD EPYC).", "r²SCAN single point, 2 runs (16 atoms): 17 s (216 k-points, light settings) and 24 s (48 k-points, spin-polarised) on 4 vCPUs (AMD EPYC).", "r²SCAN single point, 19 runs: from 11 s (16 atoms, 216 k-points, spin-polarised, light settings) to 42 s (32 atoms, 108 k-points, spin-polarised, light settings) on 16 vCPUs, summing to 5.9 min.", "r²SCAN relaxation (16 atoms, 180 k-points, 5 steps): 13 s on 16 vCPUs (AMD EPYC).", "r²SCAN single point with band energies (16 atoms, 216 k-points, bands at 203 k-points): 20 s on 16 vCPUs (AMD EPYC).", "Together these used 1.8 vCPU-hours."]}}